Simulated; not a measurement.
{"material": "Hf(0001) on CaF₂(110) (fluorite structure)", "family": "metal films on oxides and halides", "design": {"metal": "Hf(0001)", "substrate": "CaF2(110)"}, "interface": "Hf(0001) on CaF₂(110) (fluorite structure)", "metal_structure": "hcp", "model": "A clean film on a clean face, at 0 K. It is strained to a common cell with at least six of its atoms to a layer, and never to a smaller one or a multiple of that, even where the two lattices match, so it usually meets the face at many different sites. The work of adhesion is the work to part them, or twice the metal's surface energy if that is less. The contact angle follows from it by the Young–Dupré equation.", "method": "r²SCAN+rVV10 with PAW at 450 eV, in the DFT code. The learned potential PET-MAD searched for the face's reconstruction and the film's placing, and DFT relaxed the lowest that it found, with the ceramic's lower half held and the film's outer layers rigid. There is no dipole correction. Each material's crystal and surface energy, and an insulator's band edges, were calculated once beforehand, and aren't among this design's timed runs.", "check_against_measurements": {"summary": "The work of adhesion was compared with published wetting, mostly read at second hand (Harding 1970, Ogino 1973, Li 1992, Gladkikh 2015, and others). Nearly all is of liquid drops, whose works were divided by 0.78, the median ratio of the liquids' measured tensions to the calculated surface energies. On 46 pairs, changes were 0.73 J/m² off, against 0.84 for predicting none, but changes of substrate alone were no better than predicting none, and Fe, Co and Ni on silica came out about 1 J/m² too low. So the least change is supported only for a change of metal. A single contact angle, fitted to all pairs, does better, at 0.60. Pairs that reacted in the laboratory were left out, though some are allowed here, such as Ti on MgO. The angle was not scored, and the height and the barrier are unchecked. Three pairs that were found later, on Y₂O₃ and BaTiO₃, were missed by 0.4 to 0.6 J/m², and leave those figures nearly as they are. Only 16 of the listed crystals were compared, so the rest are unchecked, as are films of Sb, Bi and compounds.", "properties": {"work of adhesion": {"bar": "missed, with an error in a change of 0.73 J/m² where at most 0.45 was allowed, and 73% of signs right where 80% were needed", "least_change_taken_as_resolved": "0.8 J/m²"}}, "failed": {"a work of adhesion's change between two substrates": "an error in a change of 0.68 J/m², against a bar of 0.45 and 0.60 for predicting no change"}}, "work_of_adhesion_J_per_m2": 0.89, "work_to_part_J_per_m2": 0.89, "work_to_part_before_sides_relax_J_per_m2": 1.77, "work_to_part_by_PET_MAD_J_per_m2": 0.97, "given_back_as_sides_relax_J_per_m2": {"film": 0.37, "ceramic": 0.51}, "contact_angle_degrees": 126, "metal_surface_energy_J_per_m2": 2.17, "ceramic_surface_energy_mean_of_both_faces_J_per_m2": 0.86, "first_layer_above_highest_ceramic_atom_angstrom": 2.32, "first_layer_to_nearest_ceramic_atom": {"Hf–F": {"least_angstrom": 2.04, "mean_angstrom": 3.07, "film_atoms": 12, "film_atoms_near_the_least": 5, "near_means_within_angstrom": 0.35}, "Hf–Ca": {"least_angstrom": 3.28, "mean_angstrom": 3.52, "film_atoms": 12, "film_atoms_near_the_least": 10, "near_means_within_angstrom": 0.35}}, "in_the_top_angstrom_of_a_cell_of_the_bare_face": "2 F and 1 Ca", "area_angstrom2": 103.7, "film_principal_strains": [0.0018, -0.0185], "angle_as_laid_between_film_shortest_in_plane_bond_and_face_shortest_repeat_degrees": 25.2, "k_mesh": [3, 3, 1], "electron_barrier_with_HSE06_edges_eV": 2.84, "ceramic_HSE06_gap_on_its_mesh_eV": 9.53, "barrier_range_over_the_middle_atoms_eV": 0.72, "barrier_definition": "The bulk's HSE06 conduction edge, lined up on the electrostatic potential at the slab's middle atoms, less the slab's r²SCAN+rVV10 Fermi level. The range is the span of those atoms' line-ups. That span is between single sites of a thin, relaxed slab, and isn't the mean's error. In 173 test designs the innermost atoms alone moved the mean by at most about 0.25 eV.", "bulk_HSE06_and_r2SCAN_edges_seconds_on_16_CPUs": 4, "structure_relaxed_by_PET_MAD": {"cell_angstrom": [[-7.66, 5.416, 0.0], [-3.83, -10.832, 0.0], [0.0, 0.0, 29.371]], "elements": ["F", "F", "F", "F", "F", "F", "F", "F", "F", "F", "Ca", "Ca", "Ca", "Ca", "Ca", "F", "F", "F", "F", "F", "F", "F", "F", "F", "F", "Ca", "Ca", "Ca", "Ca", "Ca", "F", "F", "F", "F", "F", "F", "F", "F", "F", "F", "Ca", "Ca", "Ca", "Ca", "Ca", "F", "F", "F", "F", "F", "F", "F", "F", "F", "F", "Ca", "Ca", "Ca", "Ca", "Ca", "F", "F", "F", "F", "F", "F", "F", "F", "F", "F", "Ca", "Ca", "Ca", "Ca", "Ca", "Hf", "Hf", "Hf", "Hf", "Hf", "Hf", "Hf", "Hf", "Hf", "Hf", "Hf", "Hf", "Hf", "Hf", "Hf", "Hf", "Hf", "Hf", "Hf", "Hf", "Hf", "Hf", "Hf", "Hf", "Hf", "Hf", "Hf", "Hf", "Hf", "Hf", "Hf", "Hf", "Hf", "Hf", "Hf", "Hf", "Hf", "Hf", "Hf", "Hf", "Hf", "Hf", "Hf", "Hf", "Hf", "Hf", "Hf", "Hf"], "positions_angstrom": [[-5.745, -1.289, 5.501], [-9.575, -6.705, 5.501], [-1.915, -1.289, 5.501], [-5.745, -6.705, 5.501], [-9.575, -1.289, 5.501], [-5.745, -4.122, 5.5], [-5.745, 1.294, 5.5], [-1.915, -4.122, 5.5], [-1.915, 1.294, 5.5], [-9.575, -4.122, 5.5], [-7.66, -5.414, 5.657], [-7.66, 0.002, 5.657], [-3.83, -5.414, 5.657], [-3.83, 0.002, 5.657], [-3.83, -10.83, 5.657], [-7.66, -4.054, 7.443], [-7.66, 1.362, 7.443], [-3.83, -4.054, 7.443], [-3.83, 1.362, 7.443], [-3.83, -9.47, 7.443], [-7.66, -1.358, 7.443], [-7.66, 4.058, 7.443], [-3.83, -1.358, 7.443], [-7.66, -6.774, 7.443], [-3.83, -6.774, 7.443], [-5.745, -2.706, 7.361], [-5.745, 2.71, 7.361], [-1.915, -2.706, 7.361], [-5.745, -8.123, 7.361], [-9.574, -2.706, 7.361], [-5.745, -1.354, 9.341], [-5.745, 4.062, 9.341], [-1.915, -1.354, 9.341], [-5.745, -6.77, 9.341], [-9.574, -1.354, 9.341], [-5.745, -4.062, 9.341], [-5.745, 1.354, 9.341], [-1.915, -4.062, 9.341], [-1.915, 1.354, 9.341], [-9.574, -4.062, 9.341], [-7.66, -5.416, 9.342], [-7.66, 0.0, 9.342], [-3.83, -5.416, 9.342], [-3.83, 0.0, 9.342], [0.0, 0.0, 9.342], [-7.565, -4.025, 11.305], [-7.545, 1.423, 11.276], [-4.017, -4.07, 11.354], [-3.894, 1.373, 11.27], [-3.804, -9.476, 11.228], [-7.729, -1.304, 11.28], [-7.78, 4.053, 11.502], [-3.735, -1.364, 11.252], [-7.606, -6.747, 11.362], [-3.827, -6.821, 11.541], [-5.76, -2.605, 11.207], [-5.721, 2.763, 11.221], [-1.958, -2.829, 11.242], [-5.75, -8.208, 11.222], [-9.546, -2.732, 11.194], [-5.709, -1.214, 13.072], [-9.491, -6.816, 13.393], [-2.816, -2.093, 13.714], [-5.927, -6.71, 13.664], [-8.492, -1.789, 13.89], [-5.82, -3.942, 13.692], [-5.578, 1.56, 13.378], [-1.918, -4.628, 12.804], [-1.904, 1.055, 13.004], [-9.581, -4.079, 13.066], [-7.732, -5.316, 13.157], [-7.493, 0.095, 13.116], [-3.954, -5.343, 13.252], [-3.842, -0.038, 13.111], [-3.726, -10.73, 13.212], [-8.638, -5.099, 16.454], [-11.288, -3.185, 16.381], [-11.584, -6.42, 16.498], [-11.873, -9.525, 16.428], [-12.285, -12.691, 15.908], [-13.764, -1.391, 15.852], [-14.117, -4.582, 16.337], [-14.387, -7.653, 15.786], [-14.809, -10.875, 16.555], [-16.854, -2.815, 15.348], [-16.946, -5.863, 16.374], [-17.34, -9.152, 15.875], [-9.423, -3.304, 18.739], [-12.044, -1.586, 18.833], [-12.287, -4.666, 18.825], [-12.696, -7.893, 18.799], [-12.88, -11.044, 18.808], [-14.414, 0.287, 18.725], [-14.899, -2.812, 18.623], [-15.137, -6.033, 18.787], [-15.517, -9.091, 18.745], [-9.73, -6.515, 18.822], [-10.001, -9.573, 18.728], [-18.079, -7.409, 18.682], [-8.699, -5.009, 21.358], [-11.252, -3.203, 21.358], [-11.571, -6.363, 21.358], [-11.89, -9.522, 21.358], [-12.21, -12.681, 21.358], [-13.805, -1.398, 21.358], [-14.124, -4.557, 21.358], [-14.444, -7.717, 21.358], [-14.763, -10.876, 21.358], [-16.678, -2.752, 21.358], [-16.997, -5.911, 21.358], [-17.316, -9.071, 21.358], [-9.444, -3.354, 23.871], [-11.997, -1.548, 23.871], [-12.316, -4.708, 23.871], [-12.635, -7.867, 23.871], [-12.954, -11.027, 23.871], [-14.55, 0.257, 23.871], [-14.869, -2.902, 23.871], [-15.188, -6.062, 23.871], [-15.507, -9.221, 23.871], [-9.763, -6.513, 23.871], [-10.082, -9.672, 23.871], [-18.061, -7.416, 23.871]]}, "structure_relaxed_by_DFT": {"cell_angstrom": [[-7.66, 5.416, 0.0], [-3.83, -10.832, 0.0], [0.0, 0.0, 29.371]], "elements": ["F", "F", "F", "F", "F", "F", "F", "F", "F", "F", "Ca", "Ca", "Ca", "Ca", "Ca", "F", "F", "F", "F", "F", "F", "F", "F", "F", "F", "Ca", "Ca", "Ca", "Ca", "Ca", "F", "F", "F", "F", "F", "F", "F", "F", "F", "F", "Ca", "Ca", "Ca", "Ca", "Ca", "F", "F", "F", "F", "F", "F", "F", "F", "F", "F", "Ca", "Ca", "Ca", "Ca", "Ca", "F", "F", "F", "F", "F", "F", "F", "F", "F", "F", "Ca", "Ca", "Ca", "Ca", "Ca", "Hf", "Hf", "Hf", "Hf", "Hf", "Hf", "Hf", "Hf", "Hf", "Hf", "Hf", "Hf", "Hf", "Hf", "Hf", "Hf", "Hf", "Hf", "Hf", "Hf", "Hf", "Hf", "Hf", "Hf", "Hf", "Hf", "Hf", "Hf", "Hf", "Hf", "Hf", "Hf", "Hf", "Hf", "Hf", "Hf", "Hf", "Hf", "Hf", "Hf", "Hf", "Hf", "Hf", "Hf", "Hf", "Hf", "Hf", "Hf"], "positions_angstrom": [[-5.745, -1.289, 5.501], [-9.575, -6.705, 5.501], [-1.915, -1.289, 5.501], [-5.745, -6.705, 5.501], [-9.575, -1.289, 5.501], [-5.745, -4.122, 5.5], [-5.745, 1.294, 5.5], [-1.915, -4.122, 5.5], [-1.915, 1.294, 5.5], [-9.575, -4.122, 5.5], [-7.66, -5.414, 5.657], [-7.66, 0.002, 5.657], [-3.83, -5.414, 5.657], [-3.83, 0.002, 5.657], [-3.83, -10.83, 5.657], [-7.66, -4.054, 7.443], [-7.66, 1.362, 7.443], [-3.83, -4.054, 7.443], [-3.83, 1.362, 7.443], [-3.83, -9.47, 7.443], [-7.66, -1.358, 7.443], [-7.66, 4.058, 7.443], [-3.83, -1.358, 7.443], [-7.66, -6.774, 7.443], [-3.83, -6.774, 7.443], [-5.745, -2.706, 7.361], [-5.745, 2.71, 7.361], [-1.915, -2.706, 7.361], [-5.745, -8.123, 7.361], [-9.574, -2.706, 7.361], [-5.745, -1.354, 9.341], [-5.745, 4.062, 9.341], [-1.915, -1.354, 9.341], [-5.745, -6.77, 9.341], [-9.574, -1.354, 9.341], [-5.745, -4.062, 9.341], [-5.745, 1.354, 9.341], [-1.915, -4.062, 9.341], [-1.915, 1.354, 9.341], [-9.574, -4.062, 9.341], [-7.66, -5.416, 9.342], [-7.66, 0.0, 9.342], [-3.83, -5.416, 9.342], [-3.83, 0.0, 9.342], [0.0, 0.0, 9.342], [-7.56, -4.017, 11.241], [-7.519, 1.438, 11.24], [-4.031, -4.052, 11.289], [-3.907, 1.387, 11.226], [-3.794, -9.425, 11.153], [-7.699, -1.309, 11.202], [-7.756, 4.058, 11.4], [-3.736, -1.362, 11.189], [-7.605, -6.736, 11.292], [-3.857, -6.789, 11.439], [-5.762, -2.616, 11.243], [-5.716, 2.764, 11.246], [-1.962, -2.838, 11.281], [-5.741, -8.198, 11.266], [-9.539, -2.683, 11.243], [-5.716, -1.173, 12.964], [-9.471, -6.85, 13.307], [-2.871, -2.223, 13.559], [-5.917, -6.733, 13.552], [-8.479, -1.89, 13.707], [-5.806, -3.964, 13.596], [-5.573, 1.544, 13.359], [-1.924, -4.834, 12.464], [-1.883, 0.939, 12.808], [-9.583, -4.171, 12.904], [-7.725, -5.317, 13.094], [-7.522, 0.084, 13.082], [-3.925, -5.337, 13.195], [-3.83, -0.054, 13.064], [-3.717, -10.771, 13.153], [-8.686, -5.124, 16.327], [-11.322, -3.26, 16.235], [-11.673, -6.462, 16.347], [-11.938, -9.594, 16.291], [-12.354, -12.797, 15.746], [-13.762, -1.427, 15.754], [-14.13, -4.658, 16.269], [-14.402, -7.739, 15.656], [-14.798, -10.95, 16.406], [-16.9, -2.807, 15.286], [-16.969, -5.92, 16.242], [-17.325, -9.198, 15.794], [-9.453, -3.319, 18.563], [-12.094, -1.663, 18.619], [-12.272, -4.716, 18.657], [-12.743, -7.955, 18.611], [-12.872, -11.125, 18.62], [-14.414, 0.24, 18.547], [-14.921, -2.83, 18.47], [-15.157, -6.136, 18.592], [-15.543, -9.133, 18.543], [-9.764, -6.617, 18.588], [-10.01, -9.616, 18.528], [-18.125, -7.516, 18.484], [-8.726, -5.068, 21.179], [-11.28, -3.263, 21.179], [-11.599, -6.422, 21.179], [-11.918, -9.581, 21.179], [-12.237, -12.741, 21.179], [-13.833, -1.457, 21.179], [-14.152, -4.617, 21.179], [-14.471, -7.776, 21.179], [-14.79, -10.936, 21.179], [-16.705, -2.811, 21.179], [-17.024, -5.971, 21.179], [-17.344, -9.13, 21.179], [-9.471, -3.413, 23.693], [-12.024, -1.608, 23.693], [-12.344, -4.767, 23.693], [-12.663, -7.927, 23.693], [-12.982, -11.086, 23.693], [-14.578, 0.198, 23.693], [-14.897, -2.962, 23.693], [-15.216, -6.121, 23.693], [-15.535, -9.281, 23.693], [-9.79, -6.572, 23.693], [-10.11, -9.732, 23.693], [-18.088, -7.475, 23.693]]}, "notes_on_the_results": {"warnings": ["The ceramic's top, from which the height is taken, is at its highest F, and 0.53 Å above the bare face's. Of the atoms in its outer 1 Å, 6 of 10 F have risen by 0.13 to 0.53 Å, 2 of 5 Ca have risen by 0.13 to 0.17 Å and 4 of 10 F have sunk by 0.22 to 0.72 Å. The rest have kept their heights within 0.1 Å."]}, "run_times": ["search of a film's placings with PET-MAD (123 atoms): 111 s on 16 vCPUs (AMD EPYC).", "r²SCAN+rVV10 relaxation of a slab, 5 runs (48 to 123 atoms): 49 to 1,644 s each on 16 vCPUs (AMD EPYC, Intel Xeon).", "r²SCAN+rVV10 levels of a slab (123 atoms): 202 s on 16 vCPUs (AMD EPYC)."]}